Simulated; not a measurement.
{"material": "Im-3m Fe(111) on P6₃/mmc Ti₂AlN(0001)", "family": "joints between two conductors", "design": {"substrate": "Ti2AlN", "film": "Fe", "fit": 1}, "method": "One abrupt interface between two stoichiometric slabs in vacuum, at 0 K, with the film strained to the substrate. Indices are on the axes of each space group's standard setting. Each crystal was relaxed beforehand in r²SCAN+rVV10 in VASP. The learned potential PET-MAD ranked its faces and endings, and with D3 chose the arrangement, and but for magnetic metals and some other magnets set the film's thinning and inner displacements and each slab's far face, which DFT holds as they are. r²SCAN+rVV10 in our DFT code (PAW, 480 eV, dipole correction) relaxed up to 6 Å on each side of the interface, and the same atoms of each slab alone, for up to three pairs of endings. The values are those of the pair with the highest work of separation less the cost of its two cuts, which is the potential's less what the bare slabs gain in DFT.", "check_against_measurements": {"summary": "The works were compared with published values for 30 pairs. The 6 pairs of solid elements, whose values rest on estimated surface energies, were 0.27 J/m² off (root mean square), but the 24 of a metal on a carbide, nitride or boride, mostly measured as liquid drops and then raised by 28% (the median by which the solid metals' calculated surface energies exceed their liquids' measured surface tensions), were 1.3 J/m² too high on average, and their differences hardly beat predicting none (1.15 against 1.26 J/m²). The work functions of 41 faces, nearly all of elements, were 0.31 eV off, and 0.11 eV too low on average. Works between other compounds, and the distance, are unchecked. About a fifth of the library was added after this comparison: most of its magnets, ordered alloys and semimetals, every crystal of over 24 atoms, and those with Pr, Nd or a noble gas.", "properties": {"work of separation": {"bar": "missed, with an error in a change of 1.18 J/m², against a bar of 0.45 and 1.44 for predicting no change", "least_change_taken_as_resolved": "1.45 J/m²"}, "contact potential": {"bar": "missed, with an error in a change of 0.41 eV, against a bar of 0.30 and 0.82 for predicting no change", "least_change_taken_as_resolved": "0.45 eV"}}}, "warnings": ["Nothing tests how far the two crystals would react in time, or whether this interface could be grown. Other faces, endings or oxygen contents can give very different values."], "substrate": {"formula": "Ti2AlN", "space_group": "P6_3/mmc", "lattice_lengths_A": [2.975, 2.975, 13.605], "face": "(0001)", "cells_in_the_ending": 1, "outer_planes_before_relaxing": "Ti, N at 1.2 Å, Ti at 2.3 Å", "on_the_relaxed_bare_face": "each element's outermost atom lies at a depth of 0.0 Å for Ti, 1.1 Å for N and 4.5 Å for Al", "bare_work_function_eV": 4.87}, "film": {"formula": "Fe", "space_group": "Im-3m", "lattice_lengths_A": [2.855, 2.855, 2.855], "face": "(111)", "cells_in_the_ending": 1, "outer_planes_before_relaxing": "Fe, Fe at 0.8 Å, Fe at 1.6 Å, Fe at 2.5 Å", "note": "The lattice lengths are the unstrained crystal's, and the bare levels the strained film's.", "bare_work_function_eV": 3.84}, "fit": "4 cells of Fe(111) on 7 of Ti₂AlN(0001), with [01-1] along [5-4-10], in 53.7 Å² and 112 atoms; the film is strained by −2.5% and −2.5% in the plane and +2.8% along its normal", "values": {"work_of_separation_J_per_m2": 4.33, "shortest_distance_across_A": 2.25, "contact_potential_eV": -1.03}, "standard_errors": {}, "definitions": {"work_of_separation_J_per_m2": "The energy to part the interface into two relaxed slabs, with the film still strained.", "shortest_distance_across_A": "The shortest distance between an atom of the substrate and one of the film.", "contact_potential_eV": "The film's work function less the substrate's, on the bare faces that join."}, "search": ["the learned potential PET-MAD, with D3's dispersion, relaxed 32 placings of 2 pairs of endings, and has a work of separation of 5.15 J/m² for this one", "Ti₂AlN ends, before relaxing and in one cell of its face, in Ti, N at 1.2 Å, Ti at 2.3 Å", "the potential has no spin, and was given Cr in place of Fe", "in the search, ferromagnetic Fe kept its bulk's structure throughout"], "other_endings": ["in the same DFT with Ti₂AlN ending in Al, Ti at 2.2 Å, which ranks 0.48 J/m² behind: contact potential −0.20 eV and work of separation 3.88 J/m², with a bare work function of 4.04 eV for Ti₂AlN and Fe–Al nearest across (its joined cell's furthest atom, of Al, moved 1.12 Å; less sure, for an unsettled relaxation)"], "bonding": "shortest distance across 2.25 Å (Fe–Ti, the film's atom first); contacts within 1.17 times their covalent radii and 0.7 Å of both atoms' shortest: Fe–Ti 29.8 per nm² at 2.25–3.12 Å", "structure": {"cell_A": [[-1.488, 7.73, 0.0], [-5.95, -5.153, 0.0], [0.0, 0.0, 38.4]], "symbols": "Al Ti N Ti Al Ti N Ti Al Ti N Ti Al Ti N Ti Al Ti N Ti Al Ti N Ti Al Ti N Ti Al Ti N Ti Al Ti N Ti Al Ti N Ti Al Ti N Ti Al Ti N Ti Al Ti N Ti Al Ti N Ti Fe Fe Fe Fe Fe Fe Fe Fe Fe Fe Fe Fe Fe Fe Fe Fe Fe Fe Fe Fe Fe Fe Fe Fe Fe Fe Fe Fe Fe Fe Fe Fe Fe Fe Fe Fe Fe Fe Fe Fe Fe Fe Fe Fe Fe Fe Fe Fe Fe Fe Fe Fe Fe Fe Fe Fe", "substrate_atoms": 56, "positions_from_the_learned_potential_A": [[-4.46, -0.86, 7.09], [-2.98, -1.72, 9.32], [-4.46, -2.58, 10.49], [-4.46, -0.86, 11.65], [-2.98, -1.72, 13.85], [-4.5, -0.86, 16.04], [-4.49, -2.61, 17.18], [-2.97, -1.72, 18.08], [-5.95, 1.71, 7.09], [-4.46, 0.86, 9.32], [-5.95, 0.0, 10.49], [-5.95, 1.72, 11.65], [-4.46, 0.86, 13.85], [-5.95, 1.72, 16.07], [-5.97, -0.02, 17.2], [-4.51, 0.82, 18.38], [-2.97, 1.71, 7.09], [-1.49, 0.86, 9.32], [-2.98, 0.0, 10.49], [-2.98, 1.72, 11.65], [-1.49, 0.86, 13.85], [-2.96, 1.73, 16.1], [-2.99, 0.04, 17.18], [-1.58, 0.85, 18.55], [-4.46, 4.29, 7.09], [-2.98, 3.43, 9.32], [-4.46, 2.58, 10.49], [-4.46, 4.29, 11.65], [-2.98, 3.44, 13.85], [-4.44, 4.25, 16.04], [-4.43, 2.56, 17.19], [-2.93, 3.51, 18.56], [-5.95, -3.44, 7.09], [-5.95, 3.43, 9.32], [-0.0, 0.0, 10.49], [-5.95, -3.44, 11.65], [-5.95, 3.44, 13.85], [-5.97, -3.44, 16.1], [-0.01, 0.03, 17.2], [-5.89, 3.41, 18.39], [-1.49, 4.29, 7.09], [-5.95, -1.72, 9.32], [-1.49, 2.58, 10.49], [-1.49, 4.29, 11.65], [-5.95, -1.72, 13.85], [-1.48, 4.27, 16.1], [-1.49, 2.57, 17.32], [-5.9, -1.8, 18.57], [-1.49, -0.86, 7.09], [-1.49, 6.01, 9.32], [-2.98, 5.15, 10.49], [-1.49, -0.86, 11.65], [-1.49, 6.01, 13.85], [-1.46, -0.83, 16.04], [-2.93, 5.14, 17.18], [-1.5, 6.07, 18.39], [-1.5, 2.58, 31.31], [-5.96, -4.29, 30.47], [-5.22, -2.15, 29.62], [-1.5, 2.58, 28.77], [-5.96, -4.29, 27.92], [-5.22, -2.15, 27.08], [-1.5, 2.58, 26.23], [-5.96, -4.29, 25.38], [-5.22, -2.15, 24.54], [-1.5, 2.58, 23.69], [-5.96, -4.29, 22.84], [-5.22, -2.15, 22.0], [-1.5, 2.58, 21.15], [-5.96, -4.29, 20.3], [-5.22, 3.87, 31.31], [-3.73, 2.15, 30.47], [-2.99, 4.29, 29.62], [-5.22, 3.87, 28.77], [-3.73, 2.15, 27.92], [-2.99, 4.29, 27.08], [-5.22, 3.87, 26.23], [-3.73, 2.15, 25.38], [-2.99, 4.29, 24.54], [-5.22, 3.87, 23.69], [-3.73, 2.15, 22.84], [-2.99, 4.29, 22.0], [-5.22, 3.87, 21.15], [-3.73, 2.15, 20.3], [-2.24, 6.44, 31.31], [-6.71, -0.43, 30.47], [-5.96, 1.72, 29.62], [-2.24, 6.44, 28.77], [-6.71, -0.43, 27.92], [-5.96, 1.72, 27.08], [-2.24, 6.44, 26.23], [-6.71, -0.43, 25.38], [-5.96, 1.72, 24.54], [-2.24, 6.44, 23.69], [-6.71, -0.43, 22.84], [-5.96, 1.72, 22.0], [-2.24, 6.44, 21.15], [-6.71, -0.43, 20.3], [-4.48, 0.0, 31.31], [-2.99, -1.72, 30.47], [-2.24, 0.43, 29.62], [-4.48, 0.0, 28.77], [-2.99, -1.72, 27.92], [-2.24, 0.43, 27.08], [-4.48, 0.0, 26.23], [-2.99, -1.72, 25.38], [-2.24, 0.43, 24.54], [-4.48, 0.0, 23.69], [-2.99, -1.72, 22.84], [-2.24, 0.43, 22.0], [-4.48, 0.0, 21.15], [-2.99, -1.72, 20.3]], "relaxed_positions_A": [[-4.46, -0.86, 7.09], [-2.98, -1.72, 9.32], [-4.46, -2.58, 10.49], [-4.46, -0.86, 11.65], [-2.98, -1.72, 13.85], [-4.49, -0.85, 16.09], [-4.48, -2.6, 17.26], [-2.98, -1.72, 18.26], [-5.95, 1.71, 7.09], [-4.46, 0.86, 9.32], [-5.95, 0.0, 10.49], [-5.95, 1.72, 11.65], [-4.46, 0.86, 13.85], [-5.95, 1.72, 16.1], [-5.97, -0.02, 17.27], [-4.49, 0.84, 18.44], [-2.97, 1.71, 7.09], [-1.49, 0.86, 9.32], [-2.98, 0.0, 10.49], [-2.98, 1.72, 11.65], [-1.49, 0.86, 13.85], [-2.97, 1.73, 16.14], [-2.99, 0.02, 17.26], [-1.54, 0.86, 18.55], [-4.46, 4.29, 7.09], [-2.98, 3.43, 9.32], [-4.46, 2.58, 10.49], [-4.46, 4.29, 11.65], [-2.98, 3.44, 13.85], [-4.45, 4.27, 16.09], [-4.44, 2.57, 17.27], [-2.96, 3.48, 18.56], [-5.95, -3.44, 7.09], [-5.95, 3.43, 9.32], [-0.0, 0.0, 10.49], [-5.95, -3.44, 11.65], [-5.95, 3.44, 13.85], [-5.96, -3.43, 16.14], [-0.01, 0.02, 17.27], [-5.93, 3.42, 18.44], [-1.49, 4.29, 7.09], [-5.95, -1.72, 9.32], [-1.49, 2.58, 10.49], [-1.49, 4.29, 11.65], [-5.95, -1.72, 13.85], [-1.49, 4.28, 16.14], [-1.49, 2.58, 17.35], [-5.93, -1.76, 18.56], [-1.49, -0.86, 7.09], [-1.49, 6.01, 9.32], [-2.98, 5.15, 10.49], [-1.49, -0.86, 11.65], [-1.49, 6.01, 13.85], [-1.47, -0.84, 16.09], [-2.95, 5.16, 17.26], [-1.49, 6.04, 18.44], [-1.5, 2.58, 31.13], [-5.96, -4.3, 30.29], [-5.22, -2.15, 29.44], [-1.5, 2.58, 28.59], [-5.96, -4.3, 27.75], [-5.22, -2.15, 26.9], [-1.5, 2.58, 26.05], [-5.96, -4.3, 25.24], [-5.22, -2.15, 24.38], [-1.5, 2.57, 23.53], [-5.96, -4.3, 22.75], [-5.23, -2.16, 21.8], [-1.5, 2.58, 20.95], [-5.92, -4.26, 20.42], [-5.22, 3.86, 31.13], [-3.73, 2.15, 30.29], [-2.99, 4.29, 29.44], [-5.22, 3.86, 28.59], [-3.73, 2.15, 27.75], [-2.99, 4.29, 26.9], [-5.22, 3.86, 26.05], [-3.73, 2.15, 25.24], [-2.99, 4.3, 24.38], [-5.22, 3.86, 23.53], [-3.73, 2.14, 22.75], [-2.98, 4.29, 21.8], [-5.18, 3.86, 20.96], [-3.72, 2.1, 20.42], [-2.25, 6.44, 31.13], [-6.71, -0.43, 30.29], [-5.96, 1.72, 29.44], [-2.25, 6.44, 28.59], [-6.71, -0.43, 27.75], [-5.96, 1.72, 26.9], [-2.25, 6.44, 26.05], [-6.71, -0.43, 25.24], [-5.96, 1.72, 24.37], [-2.24, 6.45, 23.53], [-6.71, -0.43, 22.75], [-5.97, 1.72, 21.72], [-2.27, 6.47, 20.95], [-6.76, -0.42, 20.42], [-4.48, -0.0, 31.13], [-2.99, -1.72, 30.29], [-2.25, 0.43, 29.44], [-4.48, -0.0, 28.59], [-2.99, -1.72, 27.75], [-2.25, 0.43, 26.9], [-4.48, -0.0, 26.05], [-2.99, -1.72, 25.26], [-2.25, 0.42, 24.38], [-4.48, 0.0, 23.53], [-2.99, -1.72, 22.77], [-2.25, 0.44, 21.79], [-4.5, -0.03, 20.95], [-3.0, -1.72, 20.5]], "largest_force_eV_per_A": 0.071}, "run_times": ["structure search with the learned potential PET-MAD and D3 (112 atoms): 138 s on 16 vCPUs (Intel Xeon).", "r²SCAN+rVV10 relaxation of a slab in our DFT code, 8 runs (56 to 112 atoms): 63 to 25,589 s each on 16 vCPUs (AMD EPYC, Intel Xeon).", "r²SCAN+rVV10 single point of a slab in our DFT code, 2 runs (112 atoms): 5,555 to 6,970 s each on 60 vCPUs (Intel Xeon).", "r²SCAN+rVV10 single point of a slab in our DFT code, 3 runs (56 atoms): 18 to 1,302 s each on 16 vCPUs (AMD EPYC, Intel Xeon)."]}